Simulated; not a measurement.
{"material": "amorphous SiO₂/largely crystalline HfO₂ with an oxide layer of 75% Dy and 25% Sc", "family": "dipole layers between amorphous silica and largely crystalline hafnia", "design": {"dopant": "Sc", "codopant": "Dy", "share": 75}, "added_cations_1e14_per_cm2": {"Dy": 5.44, "Sc": 1.81}, "method": "Learned potentials made this structure. NEP89 quenched the two films, and PET-MAD relaxed them, and then, with every mass set to 25 u, melted the middle of the stack at 5000 K, held it at 3200 K for 4.5 ps, cooled it to 1400 K in 9 ps and then to 100 K, and relaxed it. r²SCAN in our DFT code at 500 eV (PAW, Γ point, dipole correction) then relaxed it for up to 12 steps, towards 0.12 eV/Å. Atoms tagged 0 stayed where the potentials put them, and those tagged 2 moved as one body. The undoped stacks' and crystalline oxides' values were calculated beforehand in our DFT code, with the same PAW files. A threshold shift is the vacuum step of a blank, which is the same stack with a layer of HfO₂, less this stack's. The learned potential is poor for open 4f shells, so it melted Y in place of Dy, and only the DFT relaxation tells the two apart. There Dy is trivalent, with its 4f electrons held in the core, so their levels are left out of the gap.", "check_against_measurements": "This method missed its check: for six elements, differences between mean shifts were 0.32 V off, where 0.25 was allowed and predicting no change gives 0.44. That supports a large change's direction, and not its size. The other quantities are unchecked. Measured with Dy alone, in other stacks: about −0.25 V from a 1 nm cap, of which an unknown share reached the interface (Van Elshocht et al., Journal of Vacuum Science and Technology B 27, 209, 2009). Measured with Sc alone, in other stacks: −0.05 V for a whole film of its oxide, with fixed charge taken out (Adachi et al., ECS Transactions 11(4), 157, 2007).", "limits": "There is no silicon channel, gate metal or fixed charge, and the layer was put at the interface by hand. The potentials have no explicit long-range electrostatics. PET-MAD's energies favour large dipoles more than r²SCAN's do, so it probably exaggerates differences between layers. The slab's free faces can set its gap. The melt's height is fixed by an assumed volume for each oxide, which the added thickness mostly repeats.", "note": "This is one small glass. Its step scatters from glass to glass by 0.6 to 1.2 V, depending on the layer, so only the mean of many is a prediction. A state's shares are as our DFT code divides it among the atoms, and another division would give other shares.", "caution": "Some of these results are doubtful; see the notes after them.", "zero_of_the_shifts": "The blank only adds HfO₂ to HfO₂, which should shift nothing, yet its vacuum step lies 0.26 ± 0.05 V from that of the stack with no layer, for an unknown cause. So the zero of these shifts is unsure by about that much, and those from the blank were mostly more negative than the measured ones.", "threshold_shift_of_all_cells_V": {"mean": -0.432, "standard_error": 0.078, "cells": 127, "mean_from_the_stack_with_no_layer": -0.169}, "r2SCAN": {"vacuum_step_hafnia_less_silica_eV": -0.53, "slab_gap_eV": 4.305, "highest_filled_state_shares": {"O": 0.95, "Si": 0.01, "Hf": 0.02, "Dy": 0.01, "Sc": 0.01}, "lowest_empty_state_shares": {"O": 0.41, "Si": 0.02, "Hf": 0.56, "Dy": 0.0, "Sc": 0.0}, "threshold_shift_V": -1.311, "largest_force_left_eV_per_angstrom": 0.08, "dopants": {"Dy": {"effective_coordination_number": 5.55, "oxygen_bond_angstrom": 2.27, "share_of_its_oxygens_on_Si": 0.44, "share_of_its_oxygens_on_Hf": 0.6}, "Sc": {"effective_coordination_number": 4.4, "oxygen_bond_angstrom": 2.049, "share_of_its_oxygens_on_Si": 0.5, "share_of_its_oxygens_on_Hf": 0.38}}, "Si_O_Si_bridges": 41, "oxygens_on_one_Si": 14, "O_O_bonds": 0}, "structure_from_the_learned_potentials": {"cell_angstrom": [10.5, 10.5, 29.0], "elements": "O Si O Si O O Si Si O Si O Si O O O O Si O O O O Si Si O O O Si O O O O O Si O O O O Si O O O O Si O O Si Si Si O O O Si O O Si O O O O O O Si Si O O O O O Si Si Si Si O Hf O O Hf O O O Hf Hf O O O Hf O Hf O Hf O O Hf O O O O Hf O O O O O Hf Hf O O Hf Hf O O Hf Hf O Hf O O Hf O O O O O O O O Hf O Hf O Hf O O O O O O Hf O O O Hf Hf Hf Dy O O Sc O O O O Dy O O O Dy Dy O Dy Sc O O Dy", "tags": "00111000011111000101011110011001010101110110101111110011011000000000001111222222211212111121222212111111212122222222212111122221112212121111211111111111111111111111", "positions_angstrom": [[10.264, 2.8, 5.433], [2.263, 7.018, 6.977], [1.605, 5.719, 10.671], [7.878, 0.723, 12.321], [3.802, 7.159, 10.994], [3.798, 2.827, 8.222], [10.419, 5.594, 7.473], [8.931, 3.667, 5.942], [3.517, 6.931, 5.974], [5.016, 7.965, 11.683], [5.268, 1.4, 10.128], [3.97, 2.394, 9.802], [0.369, 5.859, 16.314], [5.453, 9.129, 10.638], [2.628, 7.058, 8.558], [5.298, 7.05, 7.798], [6.586, 6.3, 8.39], [8.939, 10.224, 13.064], [7.691, 7.498, 8.455], [8.606, 6.626, 10.654], [1.378, 5.684, 6.794], [1.565, 1.53, 11.515], [6.695, 9.545, 16.698], [8.976, 2.769, 9.934], [0.502, 0.415, 10.876], [4.754, 1.205, 6.281], [3.985, 2.627, 6.618], [7.435, 0.243, 10.759], [1.608, 1.004, 13.066], [5.816, 10.239, 8.251], [1.142, 0.468, 6.063], [6.29, 6.856, 12.106], [9.658, 3.0, 8.503], [5.812, 3.958, 14.445], [2.437, 2.69, 6.069], [1.388, 5.412, 13.286], [10.167, 6.987, 8.249], [7.217, 5.919, 11.117], [4.271, 3.629, 10.752], [6.5, 1.196, 13.066], [7.506, 3.908, 5.155], [1.534, 8.413, 10.56], [6.035, 10.476, 9.902], [3.308, 9.922, 7.373], [9.895, 4.606, 11.763], [5.055, 7.336, 6.211], [0.569, 9.577, 9.949], [9.052, 7.512, 9.33], [6.274, 5.719, 9.836], [8.728, 2.172, 12.342], [9.566, 8.934, 9.866], [1.032, 4.748, 11.88], [1.452, 8.335, 6.469], [1.031, 9.946, 8.47], [2.39, 7.06, 10.181], [2.779, 1.438, 10.42], [5.306, 8.948, 5.987], [1.333, 3.142, 11.598], [7.801, 8.462, 17.029], [5.923, 6.235, 5.345], [10.247, 4.506, 8.655], [1.723, 9.815, 7.048], [6.281, 4.722, 5.917], [6.855, 5.044, 7.406], [4.933, 3.802, 5.989], [8.547, 2.899, 7.324], [9.44, 5.187, 6.252], [0.447, 2.175, 7.918], [0.943, 2.064, 6.348], [4.836, 10.209, 6.946], [4.279, 4.368, 14.855], [8.843, 3.463, 11.409], [5.687, 10.077, 17.957], [3.727, 9.224, 18.226], [0.58, 6.4, 23.781], [0.575, 8.842, 23.843], [9.33, 2.454, 23.42], [2.326, 6.449, 21.822], [4.076, 6.399, 23.78], [2.327, 1.202, 21.838], [2.326, 7.695, 23.412], [5.936, 6.462, 19.737], [7.684, 6.549, 15.064], [9.326, 9.174, 22.029], [0.54, 0.459, 15.497], [5.829, 2.454, 23.42], [7.436, 2.442, 19.735], [7.51, 3.862, 18.321], [5.806, 5.072, 18.231], [2.425, 6.543, 19.644], [5.824, 6.453, 21.822], [2.025, 3.055, 18.709], [0.579, 5.036, 22.304], [2.327, 3.92, 22.023], [7.578, 8.842, 23.844], [0.578, 3.598, 23.839], [8.884, 5.449, 17.938], [9.327, 7.698, 23.413], [9.612, 2.961, 18.51], [4.055, 10.412, 20.094], [7.559, 0.038, 20.213], [4.374, 7.562, 19.158], [4.181, 2.452, 19.936], [9.132, 6.629, 19.662], [4.077, 10.288, 22.32], [1.995, 8.377, 19.044], [9.33, 6.45, 21.826], [9.079, 7.01, 16.415], [7.578, 10.29, 22.323], [5.829, 3.924, 22.025], [7.578, 1.156, 23.797], [2.328, 2.451, 23.421], [0.577, 10.288, 22.321], [9.331, 3.92, 22.021], [7.581, 5.036, 22.302], [0.581, 1.154, 23.797], [4.075, 8.84, 23.841], [9.174, 1.223, 19.713], [4.078, 1.154, 23.796], [4.029, 5.21, 20.18], [7.453, 7.668, 19.717], [0.568, 5.561, 19.968], [5.614, 2.446, 17.953], [5.828, 9.178, 22.033], [7.581, 3.599, 23.835], [5.828, 1.206, 21.838], [5.826, 7.696, 23.412], [2.438, 0.319, 18.006], [0.28, 9.805, 13.954], [9.527, 0.304, 17.99], [4.077, 5.036, 22.304], [2.326, 9.174, 22.03], [7.625, 5.134, 20.188], [9.328, 1.2, 21.84], [2.493, 5.406, 18.006], [7.576, 6.401, 23.775], [0.578, 0.456, 20.199], [4.014, 3.876, 18.468], [3.876, 3.611, 16.263], [4.003, 0.819, 15.194], [4.077, 3.597, 23.837], [0.587, 4.385, 17.774], [2.402, 1.35, 19.717], [5.831, 1.129, 19.611], [0.652, 9.415, 17.506], [2.89, 8.616, 16.437], [3.487, 3.467, 13.733], [5.953, 7.093, 14.519], [4.793, 8.445, 13.198], [0.664, 3.122, 16.235], [7.329, 0.404, 16.061], [5.617, 8.771, 15.673], [5.902, 2.039, 15.799], [7.412, 4.357, 11.647], [1.984, 8.762, 13.831], [4.117, 5.987, 14.859], [5.41, 3.013, 12.443], [1.78, 6.77, 14.923], [9.979, 7.751, 18.269], [9.385, 1.762, 16.437], [3.766, 9.433, 14.762], [10.336, 8.326, 15.359], [7.733, 3.148, 16.473], [2.226, 2.096, 15.044]]}, "structure_after_r2SCAN": {"cell_angstrom": [10.5, 10.5, 29.0], "elements": "O Si O Si O O Si Si O Si O Si O O O O Si O O O O Si Si O O O Si O O O O O Si O O O O Si O O O O Si O O Si Si Si O O O Si O O Si O O O O O O Si Si O O O O O Si Si Si Si O Hf O O Hf O O O Hf Hf O O O Hf O Hf O Hf O O Hf O O O O Hf O O O O O Hf Hf O O Hf Hf O O Hf Hf O Hf O O Hf O O O O O O O O Hf O Hf O Hf O O O O O O Hf O O O Hf Hf Hf Dy O O Sc O O O O Dy O O O Dy Dy O Dy Sc O O Dy", "tags": "00111000011111000101011110011001010101110110101111110011011000000000001111222222211212111121222212111111212122222222212111122221112212121111211111111111111111111111", "positions_angstrom": [[10.264, 2.8, 5.433], [2.263, 7.018, 6.977], [1.572, 5.68, 10.593], [7.879, 0.676, 12.256], [3.807, 7.094, 10.92], [3.798, 2.827, 8.222], [10.419, 5.594, 7.473], [8.931, 3.667, 5.942], [3.517, 6.931, 5.974], [5.035, 7.899, 11.569], [5.257, 1.389, 10.145], [3.942, 2.361, 9.769], [0.303, 5.742, 15.947], [5.475, 9.082, 10.556], [2.628, 7.058, 8.558], [5.298, 7.05, 7.798], [6.586, 6.3, 8.39], [8.932, 10.148, 12.928], [7.691, 7.498, 8.455], [8.638, 6.58, 10.632], [1.378, 5.684, 6.794], [1.577, 1.479, 11.404], [6.676, 9.441, 16.391], [8.989, 2.744, 9.932], [0.47, 0.375, 10.836], [4.754, 1.205, 6.281], [3.985, 2.627, 6.618], [7.442, 0.243, 10.686], [1.686, 0.945, 12.925], [5.816, 10.239, 8.251], [1.142, 0.468, 6.063], [6.289, 6.801, 12.019], [9.658, 3.0, 8.503], [5.8, 3.979, 14.188], [2.437, 2.69, 6.069], [1.532, 5.268, 13.186], [10.167, 6.987, 8.249], [7.256, 5.866, 11.088], [4.198, 3.627, 10.673], [6.496, 1.148, 12.986], [7.506, 3.908, 5.155], [1.51, 8.371, 10.539], [6.032, 10.467, 9.884], [3.308, 9.922, 7.373], [9.919, 4.562, 11.784], [5.055, 7.336, 6.211], [0.553, 9.536, 9.927], [9.051, 7.494, 9.326], [6.305, 5.667, 9.812], [8.736, 2.125, 12.335], [9.548, 8.918, 9.854], [1.067, 4.67, 11.801], [1.452, 8.335, 6.469], [1.031, 9.946, 8.47], [2.37, 7.021, 10.163], [2.771, 1.351, 10.303], [5.306, 8.948, 5.987], [1.295, 3.075, 11.411], [7.79, 8.353, 16.668], [5.923, 6.235, 5.345], [10.247, 4.506, 8.655], [1.723, 9.815, 7.048], [6.281, 4.722, 5.917], [6.855, 5.044, 7.406], [4.933, 3.802, 5.989], [8.547, 2.899, 7.324], [9.44, 5.187, 6.252], [0.447, 2.175, 7.918], [0.943, 2.064, 6.348], [4.836, 10.209, 6.946], [4.234, 4.278, 14.551], [8.876, 3.422, 11.414], [5.69, 10.017, 17.633], [3.72, 9.137, 17.841], [0.529, 6.283, 23.33], [0.524, 8.725, 23.392], [9.279, 2.337, 22.969], [2.275, 6.332, 21.371], [4.025, 6.282, 23.328], [2.276, 1.085, 21.387], [2.275, 7.578, 22.96], [5.894, 6.357, 19.294], [7.701, 6.464, 14.664], [9.276, 9.057, 21.578], [0.588, 0.336, 15.243], [5.778, 2.337, 22.969], [7.395, 2.345, 19.327], [7.453, 3.751, 17.893], [5.761, 4.993, 17.77], [2.379, 6.458, 19.204], [5.773, 6.336, 21.371], [1.977, 2.975, 18.293], [0.528, 4.92, 21.853], [2.276, 3.803, 21.572], [7.527, 8.725, 23.393], [0.527, 3.482, 23.388], [8.822, 5.354, 17.521], [9.276, 7.581, 22.962], [9.552, 2.858, 18.092], [3.998, 10.315, 19.667], [7.518, -0.064, 19.775], [4.332, 7.446, 18.711], [4.127, 2.355, 19.51], [9.08, 6.512, 19.246], [4.026, 10.171, 21.869], [1.99, 8.324, 18.692], [9.279, 6.333, 21.374], [9.065, 6.913, 16.04], [7.528, 10.173, 21.872], [5.778, 3.807, 21.574], [7.528, 1.04, 23.346], [2.277, 2.335, 22.97], [0.526, 10.172, 21.87], [9.28, 3.803, 21.57], [7.53, 4.919, 21.851], [0.53, 1.038, 23.346], [4.024, 8.723, 23.39], [9.117, 1.124, 19.279], [4.028, 1.037, 23.345], [3.98, 5.114, 19.735], [7.406, 7.551, 19.281], [0.527, 5.427, 19.526], [5.603, 2.381, 17.556], [5.778, 9.061, 21.582], [7.53, 3.482, 23.384], [5.777, 1.089, 21.387], [5.776, 7.579, 22.96], [2.439, 0.258, 17.562], [0.318, 9.695, 13.71], [9.428, 0.207, 17.563], [4.026, 4.919, 21.853], [2.275, 9.058, 21.579], [7.562, 5.019, 19.742], [9.277, 1.084, 21.388], [2.445, 5.348, 17.55], [7.525, 6.284, 23.324], [0.534, 0.318, 19.714], [3.976, 3.791, 18.068], [3.799, 3.505, 15.933], [4.017, 0.688, 14.988], [4.026, 3.48, 23.386], [0.522, 4.29, 17.394], [2.357, 1.259, 19.279], [5.797, 1.045, 19.2], [0.609, 9.362, 17.205], [2.81, 8.476, 16.107], [3.542, 3.28, 13.447], [5.904, 6.958, 14.347], [4.816, 8.385, 13.062], [0.597, 3.034, 15.856], [7.285, 0.272, 15.69], [5.517, 8.618, 15.51], [5.892, 1.913, 15.417], [7.443, 4.307, 11.598], [1.99, 8.653, 13.526], [4.056, 5.89, 14.601], [5.472, 2.979, 12.235], [1.834, 6.72, 14.787], [9.982, 7.633, 17.904], [9.352, 1.665, 16.016], [3.722, 9.345, 14.497], [10.364, 8.245, 15.078], [7.709, 3.042, 16.052], [2.254, 1.978, 14.875]]}, "notes_on_the_results": {"known_limit": "Where our DFT code holds a lanthanide's 4f shell in the core, it uses pslibrary's PAW files with an added f projector. That projector was set by agreement with VASP, so a repeat in VASP isn't wholly independent. "}, "run_times": ["melt and quench of 2 cells with the learned potential PET-MAD, 64 runs (164 atoms): 2,870 to 5,125 s each on 4 vCPUs (AMD EPYC).", "r²SCAN relaxation in our DFT code, 128 runs (164 atoms): 122 to 1,159 s each on 16 vCPUs (AMD EPYC, Intel Xeon).", "HSE06 single point in our DFT code, 4 runs (164 atoms): 461 to 818 s each on 16 vCPUs (AMD EPYC, Intel Xeon)."]}